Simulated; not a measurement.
{"formula": "TlCdFe2Cl8", "space_group": "P1", "property": "electric field gradients and quadrupole couplings", "method": {"name": "r²SCAN+U+rVV10 (U = 2.5 eV on Fe)", "program": "dft", "known_error": "In our tests on 74 crystals, none a known magnet or with a U, 83 quadrupole couplings lay typically 10% from the measured ones, but small ones can be far off, and in four salts with nearly degenerate d orbitals Fe's Mössbauer splittings were mostly 1.6 to 3 times too large."}, "notes": ["The gradients are for atoms at rest. Vzz is the tensor's principal value of largest size. A coupling is the size of eQVzz/h, for the isotope's tabulated quadrupole moment Q (Stone, IAEA, INDC(NDS)-0833, 2021). A site's number counts its element's sites in the structure's order.", "Spin–orbit coupling is left out, which can move the gradients at and beside Tl. In our tests it moved some heavy elements' by next to nothing, and Bi's in Bi₂Se₃ by over half.", "We haven't compared a gradient at Tl with measurement, so the known error doesn't cover it.", "The gradients are those of the magnetic state, whose order, uneven filling of the orbitals or slight distortion can give a site a gradient or an asymmetry that the structure's symmetry forbids. Where it makes a site's atoms differ, the largest is given. An NQR line leaves out the hyperfine field of that order, which would split it.", "The remaining notes are on the crystal's structure and ground state.", "In our tests on five chlorides and bromides, the gap in r²SCAN with a U was up to 1.5 eV too narrow.", "r²SCAN+U+rVV10 can choose the wrong magnetic order, or give one to a crystal that really has none.", "With a U, an order of the d orbitals can distort a crystal far more than it really does."], "caution": "The crystal's structure or ground state is in some doubt; see the notes after the results.", "structure": {"cell": {"a": 6.178, "b": 6.194, "c": 9.169, "alpha": 82.39, "beta": 83.02, "gamma": 71.15}, "sites": [["Tl", "1a", 0, 0, 0], ["Cd", "1a", 0.0131, 0.9516, 0.4752], ["Fe", "1a", 0.3813, 0.3244, 0.2656], ["Fe", "1a", 0.6047, 0.5426, 0.7053], ["Cl", "1a", 0.2224, 0.6726, 0.7074], ["Cl", "1a", 0.2559, 0.2037, 0.4999], ["Cl", "1a", 0.2738, 0.7282, 0.2686], ["Cl", "1a", 0.3494, 0.2416, 0.0384], ["Cl", "1a", 0.7122, 0.6134, 0.9062], ["Cl", "1a", 0.7178, 0.1628, 0.6978], ["Cl", "1a", 0.7423, 0.6927, 0.495], ["Cl", "1a", 0.7845, 0.2419, 0.2764]], "relaxed_in": "r²SCAN+U+rVV10 (U = 2.5 eV on Fe)", "starting_structure": "a calculated one from the Alexandria database"}, "values": {"sites": {"Tl": {"Vzz_1e21_V_per_m2": -9.78, "asymmetry": 0.27}, "Cd": {"Vzz_1e21_V_per_m2": -2.98, "asymmetry": 0.22}, "Fe1": {"Vzz_1e21_V_per_m2": 14.7, "asymmetry": 0.58}, "Fe2": {"Vzz_1e21_V_per_m2": -3.17, "asymmetry": 0.31}, "Cl1": {"Vzz_1e21_V_per_m2": 10.3, "asymmetry": 0.45, "Vzz_axis": "at 14° to its shortest bond (to Fe)", "isotope": "35Cl", "quadrupole_coupling_size_MHz": 20.4, "highest_NQR_line_MHz": 10.6}, "Cl2": {"Vzz_1e21_V_per_m2": -9.69, "asymmetry": 0.74, "Vzz_axis": "at 89° to its shortest bond (to Fe)", "isotope": "35Cl", "quadrupole_coupling_size_MHz": 19.2, "highest_NQR_line_MHz": 10.4}, "Cl3": {"Vzz_1e21_V_per_m2": 8.73, "asymmetry": 0.76, "Vzz_axis": "at 32° to its shortest bond (to Fe)", "isotope": "35Cl", "quadrupole_coupling_size_MHz": 17.2, "highest_NQR_line_MHz": 9.42}, "Cl4": {"Vzz_1e21_V_per_m2": 8.26, "asymmetry": 0.34, "Vzz_axis": "towards a neighbouring Fe", "isotope": "35Cl", "quadrupole_coupling_size_MHz": 16.3, "highest_NQR_line_MHz": 8.31}, "Cl5": {"Vzz_1e21_V_per_m2": 9.78, "asymmetry": 0.15, "Vzz_axis": "towards a neighbouring Fe", "isotope": "35Cl", "quadrupole_coupling_size_MHz": 19.3, "highest_NQR_line_MHz": 9.69}, "Cl6": {"Vzz_1e21_V_per_m2": 10.4, "asymmetry": 0.39, "Vzz_axis": "at 13° to its shortest bond (to Fe)", "isotope": "35Cl", "quadrupole_coupling_size_MHz": 20.6, "highest_NQR_line_MHz": 10.6}, "Cl7": {"Vzz_1e21_V_per_m2": 11.2, "asymmetry": 0.62, "Vzz_axis": "at 16° to its shortest bond (to Fe)", "isotope": "35Cl", "quadrupole_coupling_size_MHz": 22.2, "highest_NQR_line_MHz": 11.8}, "Cl8": {"Vzz_1e21_V_per_m2": 7.77, "asymmetry": 0.74, "Vzz_axis": "at 31° to its shortest bond (to Fe)", "isotope": "35Cl", "quadrupole_coupling_size_MHz": 15.3, "highest_NQR_line_MHz": 8.35}}}, "ground_state": {"method": "r²SCAN+U+rVV10", "program": "dft", "energy_above_hull_meV_per_atom": 69, "magnetic_order": "ferrimagnetic", "kind_of_order_is_decided_in_this_method": false}, "notes_on_the_results": {"notes": ["By Löwdin's projections, Cl1's p orbital along the axis of Vzz holds 1.76 electrons, and the two across it 1.89 each on average; Cl6's p orbital along the axis of Vzz holds 1.76 electrons, and the two across it 1.89 each on average; Cl7's p orbital along the axis of Vzz holds 1.75 electrons, and the two across it 1.90 each on average. These counts move charge from anions to cations, so they compare only between sites with like neighbours, and to about 0.03 electron. In our tests an imbalance of under 0.2 electron followed the gradient poorly.", "The remaining notes are on the crystal's structure and ground state.", "The crystal's relaxation began in space group C2/m with 12 atoms in the primitive cell, and didn't keep that symmetry.", "The magnetic order is undecided, since the lowest states are too close to rank with confidence.", "Against the structure on which the magnetic orders were first compared, the lowest one's relaxation strains the crystal by up to 1.2% and shifts atoms by up to 0.35 Å.", "The electrons with a U may settle in several states, and this is the lowest that a search found in this cell."]}, "run_times": {"this_property": ["r²SCAN+U+rVV10 single point with electric field gradients (12 atoms, 120 k-points, spin-polarised): 83 s on 16 vCPUs (Intel Xeon).", "r²SCAN+U+rVV10 single point (12 atoms, 120 k-points, spin-polarised): 1.9 min on 16 vCPUs (Intel Xeon).", "Together these used 53 vCPU-minutes."]}}